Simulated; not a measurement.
{"formula": "Ti9Zn2Al", "space_group": "P4/mmm", "property": "orbital make-up of the electronic states", "method": {"name": "r²SCAN, with Löwdin's projections of the states", "program": "our DFT code", "known_error": "In our tests on 61 crystals, our DFT code and VASP agreed within 0.05 eV on a centre and 1 point on a share nine times in ten, but another choice of orbitals often changes a share by 10 to 60% of itself, and typically moves a centre by 0.1 eV, or by 0.3 for an early metal's d and 0.7 for a metal's p."}, "notes": ["Our DFT code projects the states on free atoms' orbitals, made orthogonal by Löwdin's method, and our own script averages over energy, so counts and shares are approximate.", "A shell's centre is the mean energy of the middle 80% of its filled states, over all its element's atoms, and its marks are the means around their 10% and 90% points. Its count includes its share of the bonds, so a formally empty shell has one too.", "In our tests against measurement (in arXiv:1505.05245 and arXiv:2007.11150), r²SCAN put the d states of Zn and Cd 1.6 to 3.2 eV too high.", "Energies are from the Fermi level, and states are counted down to −17 eV. A shell may have gaps between its marks, so its centre is a mean and needn't be a level. Weight in a distant band can pull a mark far out, and the centre too.", "Densities of states are of both spins, and are converged to about 5%, except beside narrow peaks and in dips. Those at the Fermi level are averaged over about 0.1 eV, so beside a steep edge they take in its tail.", "The rest of the states lies in shells that aren't named, such as most elements' outer s, or in no orbital, as between the atoms. Most metals' empty p shells aren't projected on, so their neighbours' counts and shares take in part of that weight."], "caution": "The crystal's structure or ground state is in some doubt; see the notes after the results.", "values": {"filled_shells": {"Ti 3d": {"electrons_per_atom": 3.0, "centre_eV": -1.16, "lower_mark_eV": -3.1, "upper_mark_eV": -0.2}, "Zn 3d": {"electrons_per_atom": 9.9, "centre_eV": -6.97, "lower_mark_eV": -7.0, "upper_mark_eV": -6.9}, "Al 3p": {"electrons_per_atom": 2.7, "centre_eV": -2.4, "lower_mark_eV": -4.3, "upper_mark_eV": -1.0}}, "states_at_the_fermi_level_per_eV_per_atom": 0.98, "mean_states_per_eV_per_atom_in_ranges_from_the_fermi_level": {"−1.5 to 0 eV": 1.25, "−0.3 to 0 eV": 1.18, "0 to 0.3 eV": 0.8, "0 to 1.5 eV": 0.98}, "shares_at_the_fermi_level_percent": {"Ti 3d": 87, "Al 3p": 1, "the rest": 12}, "states_at_the_fermi_level_per_eV_per_atom_of_its_element": {"Ti 3d": 1.14, "Zn 3d": 0.02, "Al 3p": 0.1}}, "structure": {"cell": {"a": 4.025, "c": 12.034}, "sites": [["Ti", "1a", 0, 0, 0], ["Ti", "2e", 0, 0.5, 0.5], ["Ti", "2g", 0, 0, 0.336], ["Ti", "4i", 0, 0.5, 0.1678], ["Zn", "2h", 0.5, 0.5, 0.3348], ["Al", "1c", 0.5, 0.5, 0]], "relaxed_in": "r²SCAN", "starting_structure": "a calculated one from the Alexandria database"}, "ground_state": {"method": "r²SCAN", "program": "our DFT code", "energy_above_hull_meV_per_atom": 24, "magnetic_order": "antiferromagnetic"}, "notes_on_the_results": {"notes": ["Within 1.5 eV of the Fermi level the density of states, per eV and atom and averaged over about 0.1 eV, is highest (1.66) at +0.75 eV. It stays above half of that from +0.38 to +1.18 eV. Within 1.5 eV of the Fermi level it is lowest (0.37) at +1.45 eV.", "The remaining notes are on the crystal's structure and ground state.", "DFT often gives a metal weak moments that the real one lacks, so this one's may not be real."]}, "run_times": {"this_property": ["Our DFT code, r²SCAN single point with density of states (12 atoms, 243 k-points, 1,536-point k-mesh for the density of states, spin-polarised): 73 s on 16 vCPUs (AMD EPYC)."]}}